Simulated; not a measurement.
{"material": "amorphous SiO₂/largely crystalline HfO₂ with an oxide layer of 75% Rb and 25% Mg", "family": "dipole layers between amorphous silica and largely crystalline hafnia", "design": {"dopant": "Rb", "codopant": "Mg", "share": 25}, "added_cations_1e14_per_cm2": {"Mg": 1.81, "Rb": 5.44}, "method": "Learned potentials made this structure. NEP89 quenched the two films, and PET-MAD relaxed them, and then, with every mass set to 25 u, melted the middle of the stack at 5000 K, held it at 3200 K for 4.5 ps, cooled it to 1400 K in 9 ps and then to 100 K, and relaxed it. r²SCAN at 500 eV (PAW, Γ point, dipole correction) then relaxed it for up to 12 steps, towards 0.12 eV/Å. Atoms tagged 0 stayed where the potentials put them, and those tagged 2 moved as one body. The undoped stacks' and crystalline oxides' values were calculated beforehand in the DFT code, with the same PAW files. A threshold shift is the vacuum step of a blank, which is the same stack with a layer of HfO₂, less this stack's.", "check_against_measurements": "This method missed its check: for six elements, differences between mean shifts were 0.32 V off, where 0.25 was allowed and predicting no change gives 0.44. That supports a large change's direction, and not its size. The other quantities are unchecked. No measured shift was compared for Rb.", "limits": "There is no silicon channel, gate metal or fixed charge, and the layer was put at the interface by hand. The potentials have no explicit long-range electrostatics. PET-MAD's energies favour large dipoles more than r²SCAN's do, so it probably exaggerates differences between layers. The slab's free faces can set its gap. The melt's height is fixed by an assumed volume for each oxide, which the added thickness mostly repeats.", "note": "This is one small glass. Its step scatters from glass to glass by 0.6 to 1.2 V, depending on the layer, so only the mean of many is a prediction. A state's shares are as the DFT code divides it among the atoms, and another division would give other shares.", "zero_of_the_shifts": "The blank only adds HfO₂ to HfO₂, which should shift nothing, yet its vacuum step lies 0.26 ± 0.05 V from that of the stack with no layer, for an unknown cause. So the zero of these shifts is unsure by about that much, and those from the blank were mostly more negative than the measured ones.", "threshold_shift_of_all_cells_V": {"mean": -1.719, "standard_error": 0.12, "cells": 122, "mean_from_the_stack_with_no_layer": -1.463}, "r2SCAN": {"vacuum_step_hafnia_less_silica_eV": 0.981, "slab_gap_eV": 2.758, "highest_filled_state_shares": {"O": 0.96, "Si": 0.0, "Hf": 0.04, "Rb": 0.0, "Mg": 0.0}, "lowest_empty_state_shares": {"O": 0.62, "Si": 0.28, "Hf": 0.01, "Rb": 0.09, "Mg": 0.0}, "threshold_shift_V": -1.865, "largest_force_left_eV_per_angstrom": 0.111, "dopants": {"Mg": {"effective_coordination_number": 4.27, "oxygen_bond_angstrom": 2.025, "share_of_its_oxygens_on_Si": 0.11, "share_of_its_oxygens_on_Hf": 0.89}, "Rb": {"effective_coordination_number": 5.29, "oxygen_bond_angstrom": 2.928, "share_of_its_oxygens_on_Si": 0.38, "share_of_its_oxygens_on_Hf": 0.69}}, "Si_O_Si_bridges": 47, "oxygens_on_one_Si": 3, "O_O_bonds": 0}, "structure_from_the_learned_potentials": {"cell_angstrom": [10.5, 10.5, 29.0], "elements": "O Si O O O O Si O O O Si O O Si O O Si Si Si O O Si O O O Si Si O Si O O O Si O O Si Si O O Si O Si O Si O O O O Si Si O O Si O O Si O O Si O O O O O O O Si O O O Si O O O Hf O O O O O Hf O O Hf O O Hf O O O Hf O O O Hf O O O Hf O Hf O O O O O O O O O O O Hf O O Hf Hf Hf O O Hf O O Hf Hf Hf Hf Hf Hf Hf O O O Hf Hf Hf O O O O O O Hf O Rb Rb Rb Mg O O O O Mg O Rb Rb Rb", "tags": "0100100010110011011101001011001101001001100010000001001000010111011011111122122211121122122121122121112221121222221121222221212221111111211112121111111111111", "positions_angstrom": [[7.891, 5.193, 6.335], [9.351, 1.753, 10.358], [6.822, 0.282, 8.065], [1.609, 0.13, 8.016], [1.727, 2.136, 10.243], [0.536, 1.276, 5.894], [8.693, 3.921, 7.0], [8.406, 7.182, 8.037], [3.594, 8.77, 11.783], [0.491, 7.145, 7.929], [8.732, 4.668, 10.105], [7.804, 1.7, 9.9], [2.058, 3.404, 5.386], [9.74, 7.282, 8.975], [9.555, 6.102, 10.152], [7.108, 8.894, 9.899], [4.563, 2.6, 8.274], [2.347, 7.845, 11.396], [3.366, 5.311, 12.989], [7.189, 4.793, 10.639], [5.439, 8.671, 7.768], [10.011, 9.326, 11.185], [3.94, 5.146, 5.247], [1.858, 6.798, 5.656], [2.562, 4.808, 9.536], [4.308, 0.776, 5.945], [5.879, 5.754, 11.069], [0.94, 8.736, 11.738], [6.03, 9.64, 8.919], [7.02, 7.79, 5.862], [6.124, 9.481, 12.305], [4.196, 0.678, 12.582], [7.302, 1.797, 8.331], [9.889, 8.739, 9.684], [4.41, 7.724, 5.501], [0.564, 7.515, 6.333], [7.171, 8.529, 11.471], [9.622, 7.086, 5.705], [4.414, 2.258, 5.197], [2.782, 3.446, 10.434], [9.819, 0.499, 11.347], [1.221, 1.483, 8.818], [6.127, 2.892, 8.372], [3.434, 6.524, 5.983], [4.963, 5.088, 12.205], [3.928, 3.719, 7.319], [5.436, 10.142, 5.588], [4.317, 1.161, 7.537], [8.194, 6.815, 6.456], [3.628, 3.622, 5.73], [8.135, 2.38, 7.047], [2.444, 6.498, 12.246], [0.884, 2.815, 6.315], [3.536, 6.479, 7.592], [10.116, 1.414, 8.995], [1.424, 10.497, 6.394], [8.848, 4.271, 8.56], [2.868, 0.084, 5.657], [5.616, 8.594, 6.152], [9.444, 3.339, 10.914], [0.703, 9.109, 6.075], [6.694, 7.019, 11.689], [2.867, 3.871, 11.957], [4.954, 10.212, 10.022], [10.112, 3.799, 6.226], [4.108, 2.727, 9.809], [3.37, 6.183, 9.172], [1.507, 2.741, 7.831], [4.903, 6.13, 9.817], [8.711, 8.751, 12.02], [4.615, 10.016, 11.64], [2.515, 7.425, 9.832], [3.109, 6.048, 20.087], [2.744, 3.412, 19.239], [10.088, 0.634, 22.274], [8.34, 10.017, 21.987], [0.182, 9.478, 17.127], [6.588, 9.695, 23.799], [8.339, 7.294, 21.795], [8.335, 2.044, 21.788], [6.709, 1.635, 16.611], [10.017, 5.168, 15.635], [8.474, 5.42, 18.13], [4.837, 8.548, 23.376], [5.249, 2.956, 17.106], [2.8, 1.165, 17.414], [1.336, 8.55, 23.38], [1.336, 4.771, 21.99], [7.855, 8.416, 18.675], [4.837, 10.018, 21.984], [8.336, 3.295, 23.374], [4.389, 8.993, 15.453], [8.338, 4.769, 21.987], [8.292, 2.897, 16.749], [9.732, 4.061, 17.365], [3.088, 2.002, 23.743], [3.092, 7.254, 23.752], [0.151, 3.368, 19.044], [6.587, 5.883, 22.278], [2.971, 0.642, 20.146], [1.128, 7.875, 17.847], [1.869, 7.354, 15.915], [4.835, 4.77, 21.988], [6.584, 7.255, 23.747], [6.586, 2.003, 23.741], [2.911, 8.448, 18.368], [4.178, 6.216, 14.22], [4.833, 7.295, 21.792], [7.883, 0.214, 17.584], [4.835, 2.044, 21.787], [10.084, 2.001, 23.746], [1.336, 10.019, 21.987], [3.087, 0.634, 22.272], [1.334, 7.297, 21.797], [10.115, 5.718, 20.277], [9.408, 9.895, 18.621], [8.338, 8.547, 23.378], [3.244, 3.144, 17.378], [3.086, 9.696, 23.8], [1.334, 2.046, 21.79], [4.836, 3.295, 23.373], [10.089, 9.694, 23.803], [10.084, 7.252, 23.756], [1.377, 4.89, 19.67], [10.086, 5.885, 22.281], [1.526, 5.251, 15.781], [1.335, 3.297, 23.376], [6.589, 0.632, 22.272], [3.086, 5.885, 22.28], [8.51, 6.741, 19.587], [3.371, 5.156, 16.73], [10.208, 8.072, 19.257], [6.509, 6.204, 20.092], [4.771, 7.168, 19.579], [6.431, 9.004, 17.384], [3.711, 10.313, 18.578], [6.586, 4.443, 23.801], [5.302, 7.144, 17.529], [5.37, 0.238, 17.443], [7.056, 8.664, 15.584], [10.199, 0.564, 19.97], [10.086, 4.442, 23.803], [3.934, 7.174, 15.92], [3.085, 4.443, 23.803], [2.353, 0.094, 14.834], [6.747, 5.241, 15.842], [6.067, 2.513, 12.389], [5.89, 9.803, 14.44], [2.248, 4.698, 14.058], [6.541, 1.118, 14.785], [5.224, 9.064, 19.389], [0.926, 5.82, 17.931], [1.309, 1.797, 19.758], [1.318, 3.389, 16.52], [0.291, 2.987, 13.455], [6.458, 3.381, 19.729], [9.507, 7.965, 14.793]]}, "structure_after_r2SCAN": {"cell_angstrom": [10.5, 10.5, 29.0], "elements": "O Si O O O O Si O O O Si O O Si O O Si Si Si O O Si O O O Si Si O Si O O O Si O O Si Si O O Si O Si O Si O O O O Si Si O O Si O O Si O O Si O O O O O O O Si O O O Si O O O Hf O O O O O Hf O O Hf O O Hf O O O Hf O O O Hf O O O Hf O Hf O O O O O O O O O O O Hf O O Hf Hf Hf O O Hf O O Hf Hf Hf Hf Hf Hf Hf O O O Hf Hf Hf O O O O O O Hf O Rb Rb Rb Mg O O O O Mg O Rb Rb Rb", "tags": "0100100010110011011101001011001101001001100010000001001000010111011011111122122211121122122121122121112221121222221121222221212221111111211112121111111111111", "positions_angstrom": [[7.891, 5.193, 6.335], [9.367, 1.749, 10.358], [6.822, 0.282, 8.065], [1.609, 0.13, 8.016], [1.727, 2.131, 10.23], [0.536, 1.276, 5.894], [8.693, 3.921, 7.0], [8.406, 7.182, 8.037], [3.588, 8.801, 11.775], [0.491, 7.145, 7.929], [8.772, 4.663, 10.108], [7.822, 1.71, 9.891], [2.058, 3.404, 5.386], [9.74, 7.282, 8.975], [9.597, 6.097, 10.138], [7.116, 8.9, 9.884], [4.563, 2.6, 8.274], [2.37, 7.828, 11.427], [3.506, 5.322, 12.981], [7.237, 4.81, 10.631], [5.439, 8.671, 7.768], [10.01, 9.306, 11.183], [3.94, 5.146, 5.247], [1.858, 6.798, 5.656], [2.578, 4.785, 9.47], [4.308, 0.776, 5.945], [5.915, 5.748, 11.035], [0.929, 8.688, 11.729], [6.03, 9.64, 8.919], [7.02, 7.79, 5.862], [6.108, 9.528, 12.273], [4.122, 0.797, 12.413], [7.302, 1.797, 8.331], [9.882, 8.74, 9.671], [4.41, 7.724, 5.501], [0.564, 7.515, 6.333], [7.147, 8.554, 11.463], [9.622, 7.086, 5.705], [4.414, 2.258, 5.197], [2.786, 3.44, 10.408], [9.841, 0.479, 11.321], [1.221, 1.483, 8.818], [6.127, 2.892, 8.372], [3.434, 6.524, 5.983], [5.015, 5.031, 12.14], [3.928, 3.719, 7.319], [5.436, 10.142, 5.588], [4.317, 1.161, 7.537], [8.194, 6.815, 6.456], [3.628, 3.622, 5.73], [8.135, 2.38, 7.047], [2.49, 6.494, 12.298], [0.884, 2.815, 6.315], [3.536, 6.479, 7.592], [10.116, 1.415, 8.98], [1.424, 10.497, 6.394], [8.848, 4.271, 8.56], [2.868, 0.084, 5.657], [5.616, 8.594, 6.152], [9.481, 3.336, 10.9], [0.703, 9.109, 6.075], [6.667, 7.043, 11.666], [2.864, 3.918, 11.891], [4.935, 10.196, 9.985], [10.112, 3.799, 6.226], [4.101, 2.701, 9.793], [3.389, 6.167, 9.175], [1.507, 2.741, 7.831], [4.936, 6.109, 9.776], [8.694, 8.748, 12.002], [4.591, 10.06, 11.613], [2.542, 7.393, 9.861], [3.418, 5.958, 19.97], [3.033, 3.299, 19.166], [10.402, 0.534, 22.181], [8.655, 9.918, 21.894], [0.451, 9.387, 17.026], [6.903, 9.596, 23.706], [8.653, 7.195, 21.702], [8.65, 1.945, 21.695], [7.009, 1.544, 16.527], [10.317, 5.046, 15.533], [8.784, 5.368, 18.04], [5.152, 8.449, 23.283], [5.58, 2.876, 17.036], [3.136, 1.091, 17.294], [1.651, 8.451, 23.287], [1.651, 4.672, 21.897], [8.173, 8.363, 18.674], [5.151, 9.919, 21.891], [8.651, 3.196, 23.281], [4.498, 8.978, 15.281], [8.652, 4.67, 21.894], [8.585, 2.819, 16.661], [10.023, 3.982, 17.295], [3.403, 1.904, 23.65], [3.406, 7.155, 23.659], [0.436, 3.286, 18.974], [6.902, 5.784, 22.185], [3.264, 0.521, 20.032], [1.404, 7.786, 17.757], [2.09, 7.262, 15.824], [5.149, 4.671, 21.895], [6.898, 7.156, 23.654], [6.901, 1.904, 23.648], [3.209, 8.366, 18.168], [4.353, 6.264, 14.134], [5.148, 7.196, 21.699], [8.189, 0.134, 17.515], [5.149, 1.945, 21.694], [10.398, 1.902, 23.653], [1.651, 9.92, 21.894], [3.401, 0.534, 22.179], [1.648, 7.198, 21.704], [10.42, 5.629, 20.181], [9.722, 9.813, 18.556], [8.653, 8.448, 23.285], [3.566, 3.067, 17.32], [3.4, 9.597, 23.707], [1.648, 1.947, 21.697], [5.15, 3.196, 23.28], [10.403, 9.595, 23.71], [10.399, 7.153, 23.663], [1.678, 4.79, 19.612], [10.401, 5.786, 22.188], [1.822, 5.161, 15.771], [1.65, 3.198, 23.283], [6.903, 0.533, 22.179], [3.4, 5.786, 22.187], [8.828, 6.665, 19.534], [3.682, 5.087, 16.677], [10.526, 7.996, 19.185], [6.818, 6.104, 19.985], [5.085, 7.057, 19.516], [6.759, 8.932, 17.396], [4.006, 10.221, 18.466], [6.901, 4.344, 23.708], [5.588, 7.102, 17.436], [5.674, 0.138, 17.319], [7.263, 8.544, 15.547], [10.518, 0.481, 19.88], [10.401, 4.343, 23.71], [4.163, 7.188, 15.872], [3.4, 4.344, 23.71], [2.43, 0.065, 14.854], [6.958, 5.171, 15.888], [6.114, 2.49, 12.497], [6.1, 9.713, 14.476], [2.58, 4.542, 14.082], [6.793, 1.027, 14.697], [5.511, 8.974, 19.283], [1.216, 5.728, 17.859], [1.621, 1.715, 19.682], [1.62, 3.292, 16.483], [0.547, 2.937, 13.448], [6.96, 3.263, 19.655], [9.732, 7.808, 14.759]]}, "run_times": ["melt and quench of 2 cells with the learned potential PET-MAD, 64 runs (157 atoms): 2,213 to 6,063 s each on 4 vCPUs (AMD EPYC, Intel Xeon).", "r²SCAN relaxation, 122 runs (157 atoms): 121 to 1,077 s each on 16 vCPUs (AMD EPYC, Intel Xeon).", "HSE06 single point, 4 runs (157 atoms): 434 to 821 s each on 16 vCPUs (AMD EPYC, Intel Xeon)."]}